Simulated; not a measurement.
{"material": "amorphous Si₄₂N₃₂H₂₆ at 2.024 g/cm³", "family": "covalent amorphous films", "design": {"base": "Si", "second": "H", "second_percent": 26, "third": "N", "third_percent": 32, "fourth": null, "fourth_percent": 0, "packing": 79}, "nominal_atomic_percent": {"H": 26.0, "N": 32.0, "Si": 42.0}, "method": "One cell of this glass, which learned potentials quenched from the melt and DFT then relaxed. One cell's values scatter about the glass's. Springs hindered gas molecules from forming while it was hot, and where there is Si they also hinder any O from bonding to C or H. The density is an input. So fast a quench leaves far more dangling bonds than a real film has, and the composition may really crystallise or unmix. VASP then calculated the cells in r²SCAN+rVV10 at one k-point, without spin. A cell counts as relaxed if no force is over 0.15 eV/Å. A learned potential proposes how the ions follow a strain or a field, and directions in which it slides are pinned. That can leave one cell's modulus a fifth too high. The moduli are Voigt's averages, an upper bound. Neighbours are counted within 0.4 Å of the sum of their covalent radii but not across four-membered rings, and their means are over the atoms other than hydrogen. The mean bond length averages each kind of bond's median, and leaves out bonds to hydrogen. The formation energy is from the elements' crystals and molecules, whose runs had their own cutoff and k-meshes, with no correction. The electrons' responses are plain r²SCAN's. The spectrum is of independent electrons on a finer mesh, with the empty bands raised by HSE06's shift. The index is at 633 nm, from ε∞ in a finite field, with that spectrum's dispersion. A defect's absorption can pull a cell's index below √ε∞.", "check_against_measurements": {"summary": "Against measurements on deposited films, at their measured densities, this method's mean error, and its root-mean-square error in a change, were: Young's modulus 15% high and 31% (9 cases, and 4 with no value); index 31% high and 76% (10 cases, and 7 with no value); dielectric constant κ 4% low and 23% (13 cases, and 1 with no value). Over amorphous materials of all sorts, they were 1% high and 2% for 50 bond lengths, and 1% high and 13% for 53 coordination numbers. The index did no better than predicting no change. No formation energy or thermal conductivity was compared.", "properties": {"Young's modulus": {"bar": "missed, with an error in a change of 31%, against a bar of 22% and 143% for predicting no change", "least_change_taken_as_resolved": "37%"}, "dielectric constant κ": {"bar": "missed, with an error in a change of 23%, against a bar of 15% and 40% for predicting no change", "least_change_taken_as_resolved": "27%"}, "mean bond length": {"bar": "missed, with an error in a change of 2.7% among films, against a bar of 2% and 22% for predicting no change", "least_change_taken_as_resolved": "4%"}, "mean coordination number": {"bar": "missed, with an error in a change of 13% (15% among films), against a bar of 10% and 69% for predicting no change", "least_change_taken_as_resolved": "17%"}}, "failed": {"refractive index": "an error in a change of 76%, against a bar of 3.5% and 18% for predicting no change"}}, "atoms_in_the_cell": {"H": 32, "N": 40, "Si": 52}, "density_g_per_cm3": 2.024, "youngs_modulus_gpa": 83.508, "mean_coordination": 3.522, "mean_bond_length_angstrom": 1.879, "formation_energy_ev_per_atom": -0.525, "pressure_gpa": -0.572, "bulk_modulus_gpa": 49.647, "shear_modulus_gpa": 34.234, "failures": [], "structure_from_the_learned_potential": {"cubic_cell_side_angstrom": 11.898, "positions_angstrom": {"H": [[0.15, 7.765, 4.428], [1.127, 9.112, 2.455], [4.113, 9.922, 2.355], [5.52, 8.614, 4.729], [7.239, 8.405, 6.736], [11.026, 1.081, 6.73], [7.045, 9.283, 11.326], [1.616, 0.492, 9.349], [10.635, 2.072, 4.185], [11.549, 3.427, 7.665], [8.703, 8.91, 8.366], [4.388, 7.575, 2.582], [4.23, 9.413, 11.34], [9.186, 7.665, 4.38], [4.839, 11.033, 4.373], [4.908, 7.227, 9.056], [7.86, 8.123, 1.329], [3.095, 8.576, 4.589], [5.97, 11.117, 6.258], [11.22, 10.748, 3.629], [2.786, 11.677, 3.348], [1.558, 11.046, 1.114], [2.221, 10.344, 6.617], [11.438, 10.553, 7.707], [0.217, 3.509, 4.626], [1.441, 1.312, 0.56], [2.602, 1.495, 7.385], [11.296, 1.702, 2.436], [2.321, 2.783, 2.294], [4.67, 1.0, 0.469], [7.291, 10.596, 2.225], [2.728, 4.341, 4.669]], "N": [[9.547, 9.692, 11.867], [6.26, 4.654, 10.958], [6.081, 5.665, 2.806], [8.85, 5.881, 7.518], [3.594, 4.276, 7.087], [5.643, 9.674, 8.97], [1.218, 4.748, 11.394], [2.384, 2.994, 9.503], [1.355, 8.246, 8.022], [8.506, 1.828, 7.095], [11.864, 9.611, 10.08], [5.786, 2.225, 7.195], [10.082, 5.294, 5.131], [8.842, 0.83, 2.552], [6.946, 1.547, 4.673], [5.47, 3.961, 5.03], [10.571, 0.344, 0.334], [3.422, 5.123, 2.483], [4.096, 8.572, 6.952], [11.235, 10.995, 2.65], [8.967, 5.681, 2.672], [11.217, 6.346, 7.67], [6.71, 11.506, 6.841], [1.649, 5.579, 8.744], [4.418, 6.343, 5.175], [3.625, 3.559, 0.176], [10.763, 3.567, 7.039], [7.344, 6.023, 5.196], [4.412, 6.4, 0.301], [1.036, 2.004, 11.835], [6.782, 7.711, 7.322], [6.215, 4.969, 7.657], [4.897, 2.524, 2.621], [2.022, 7.554, 10.766], [4.213, 4.979, 9.676], [7.514, 3.349, 3.073], [9.686, 8.655, 8.322], [2.841, 9.826, 9.218], [9.771, 2.165, 4.707], [1.71, 6.261, 5.991]], "Si": [[4.174, 11.227, 3.061], [4.279, 8.062, 5.318], [2.691, 1.391, 8.862], [10.256, 5.187, 6.811], [1.073, 6.084, 10.316], [1.004, 6.635, 7.539], [9.53, 3.417, 0.192], [11.121, 6.906, 11.488], [3.11, 5.263, 5.733], [0.473, 10.149, 1.619], [8.38, 1.981, 3.738], [7.002, 1.283, 6.382], [6.052, 2.844, 3.876], [9.792, 6.951, 8.506], [0.948, 6.506, 4.385], [2.66, 9.294, 7.555], [5.365, 8.235, 8.104], [4.757, 0.571, 9.705], [10.332, 3.116, 9.888], [5.821, 4.451, 9.285], [3.574, 3.476, 1.937], [7.58, 0.035, 1.601], [4.557, 4.893, 11.345], [10.476, 0.518, 2.067], [11.215, 9.21, 11.69], [10.644, 10.019, 8.838], [11.379, 4.704, 4.129], [5.267, 3.785, 6.73], [7.288, 6.106, 6.946], [3.046, 7.577, 0.286], [5.829, 5.584, 4.525], [2.087, 3.266, 11.203], [6.184, 2.235, 8.962], [1.484, 8.833, 9.673], [7.51, 4.867, 2.207], [6.454, 11.152, 8.546], [4.665, 6.239, 2.029], [10.036, 2.13, 6.397], [8.229, 8.545, 11.846], [2.932, 4.445, 8.686], [10.337, 4.665, 2.053], [8.729, 11.481, 9.432], [2.042, 6.233, 2.308], [11.269, 1.713, 11.409], [9.093, 11.376, 11.702], [4.331, 10.196, 10.011], [8.537, 1.817, 8.883], [8.957, 6.611, 10.765], [7.732, 4.871, 11.803], [5.294, 0.958, 1.812], [8.875, 6.221, 4.336], [0.372, 5.41, 0.923]]}}, "structure_relaxed_by_dft": {"cubic_cell_side_angstrom": 11.898, "positions_angstrom": {"H": [[0.201, 7.809, 4.433], [1.119, 9.13, 2.495], [4.169, 9.888, 2.407], [5.512, 8.583, 4.722], [7.268, 8.419, 6.786], [11.048, 1.072, 6.68], [7.06, 9.26, 11.232], [1.612, 0.469, 9.306], [10.629, 2.128, 4.146], [11.555, 3.425, 7.677], [8.683, 8.902, 8.512], [4.358, 7.547, 2.627], [4.352, 9.585, 11.341], [9.165, 7.674, 4.364], [4.867, 11.072, 4.406], [4.942, 7.218, 9.107], [7.803, 8.124, 1.294], [3.09, 8.572, 4.598], [6.098, 11.074, 6.187], [11.16, 10.72, 3.6], [2.803, 11.66, 3.355], [1.548, 11.056, 1.117], [2.256, 10.357, 6.601], [11.425, 10.577, 7.707], [0.228, 3.535, 4.553], [1.379, 1.396, 0.659], [2.569, 1.495, 7.334], [11.31, 1.705, 2.433], [2.293, 2.739, 2.289], [4.691, 0.971, 0.45], [7.276, 10.595, 2.234], [2.689, 4.309, 4.668]], "N": [[9.544, 9.685, 11.866], [6.258, 4.693, 10.948], [6.064, 5.65, 2.807], [8.847, 5.882, 7.532], [3.592, 4.264, 7.085], [5.642, 9.698, 8.938], [1.212, 4.725, 11.358], [2.369, 2.981, 9.479], [1.364, 8.261, 8.024], [8.525, 1.864, 7.089], [11.86, 9.622, 10.091], [5.804, 2.221, 7.2], [10.068, 5.294, 5.138], [8.849, 0.813, 2.559], [6.959, 1.55, 4.67], [5.461, 3.942, 5.028], [10.571, 0.349, 0.307], [3.41, 5.082, 2.505], [4.095, 8.535, 6.97], [11.215, 10.984, 2.624], [8.936, 5.655, 2.684], [11.213, 6.374, 7.656], [6.767, 11.513, 6.823], [1.645, 5.585, 8.73], [4.404, 6.32, 5.183], [3.611, 3.548, 0.179], [10.783, 3.571, 7.033], [7.338, 5.994, 5.202], [4.379, 6.389, 0.327], [1.025, 1.995, 11.814], [6.789, 7.708, 7.337], [6.202, 4.975, 7.651], [4.897, 2.497, 2.603], [2.026, 7.551, 10.757], [4.195, 4.962, 9.681], [7.49, 3.338, 3.051], [9.665, 8.666, 8.374], [2.864, 9.834, 9.222], [9.773, 2.207, 4.687], [1.697, 6.251, 5.986]], "Si": [[4.198, 11.212, 3.083], [4.27, 8.042, 5.327], [2.677, 1.382, 8.812], [10.254, 5.19, 6.818], [1.097, 6.09, 10.31], [1.005, 6.654, 7.534], [9.452, 3.315, 0.326], [11.124, 6.912, 11.479], [3.098, 5.238, 5.723], [0.474, 10.142, 1.623], [8.38, 1.989, 3.723], [7.024, 1.291, 6.377], [6.043, 2.828, 3.87], [9.794, 6.954, 8.516], [0.949, 6.525, 4.386], [2.674, 9.305, 7.552], [5.37, 8.222, 8.125], [4.755, 0.612, 9.688], [10.275, 3.222, 9.948], [5.807, 4.464, 9.282], [3.55, 3.443, 1.941], [7.587, 0.026, 1.608], [4.538, 4.903, 11.354], [10.486, 0.523, 2.06], [11.213, 9.209, 11.697], [10.646, 10.036, 8.843], [11.366, 4.738, 4.122], [5.263, 3.772, 6.731], [7.285, 6.107, 6.948], [3.015, 7.626, 0.334], [5.818, 5.567, 4.53], [2.095, 3.241, 11.184], [6.181, 2.245, 8.966], [1.496, 8.846, 9.681], [7.48, 4.852, 2.19], [6.472, 11.163, 8.517], [4.639, 6.219, 2.045], [10.058, 2.136, 6.377], [8.225, 8.535, 11.822], [2.918, 4.437, 8.675], [10.292, 4.659, 2.058], [8.732, 11.51, 9.424], [2.015, 6.164, 2.307], [11.275, 1.688, 11.338], [9.085, 11.37, 11.695], [4.357, 10.244, 9.993], [8.538, 1.848, 8.883], [8.982, 6.591, 10.77], [7.739, 4.861, 11.789], [5.299, 0.942, 1.807], [8.855, 6.224, 4.344], [0.373, 5.359, 0.888]]}}, "run_times": ["melt and quenches on learned NEPs in LAMMPS, and an anneal on PET-MAD-S 1.6, 6 runs (121 to 124 atoms): 3,113 to 4,303 s each on 4 vCPUs (Intel Xeon).", "r²SCAN+rVV10 relaxation in VASP, 6 runs (121 to 124 atoms): 606 to 2,524 s each on 16 vCPUs (AMD EPYC, Intel Xeon).", "r²SCAN response to a field in VASP, 3 runs (121 to 124 atoms): 1,373 to 1,638 s each on 16 vCPUs (AMD EPYC).", "r²SCAN response to a field in VASP (again, by damped steps, as the Born charges had missed their sum rule), 2 runs (124 atoms): 2,846 to 5,059 s each on 16 vCPUs (AMD EPYC).", "r²SCAN+rVV10 force constants in VASP, 3 runs (121 to 124 atoms): 572 to 1,311 s each on 16 vCPUs (AMD EPYC).", "r²SCAN+rVV10 elastic constants in VASP, 6 runs (121 to 124 atoms): 1,119 to 1,724 s each on 16 vCPUs (AMD EPYC, Intel Xeon).", "HSE06 levels in VASP, 4 runs (121 to 124 atoms): 99 to 614 s each on 16 vCPUs (AMD EPYC).", "r²SCAN optical spectrum in VASP, 4 runs (121 to 124 atoms): 357 to 937 s each on 16 vCPUs (AMD EPYC, Intel Xeon).", "r²SCAN response to a field in VASP, with no result: 61 s on 16 vCPUs (Intel Xeon)."]}